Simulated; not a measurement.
{"formula": "Ca2PtO4", "space_group": "Imma", "property": "spin–orbit splittings at the band edges", "method": {"name": "r²SCAN with spin–orbit coupling", "program": "dft", "known_error": "In our tests on 11 semiconductors with no atom heavier than tellurium, r²SCAN's split-off energies were typically 5% under the measured ones (in Carrier and Wei, arXiv:cond-mat/0403409), while its gaps are usually too narrow, and its spin splittings have had only one test against measurement (Sakano et al., arXiv:1205.3005)."}, "notes": ["The bands, and so the gap, were made self-consistent with spin–orbit coupling, with no atom moved.", "The crystal has an inversion, which with time reversal keeps every level twofold, so no band's spins are split.", "Coordinates of k are in the reciprocal axes of the conventional cell.", "The remaining notes are on the crystal's structure and ground state.", "In our tests on compounds of Rh, Ir, Pd, Pt or Au with oxygen or a halogen, the gap in r²SCAN was typically 30 to 50% narrower than HSE06's, which may itself be too wide."], "caution": "The crystal's structure or ground state is in some doubt; see the notes after the results.", "values": {"r²SCAN_gap_without_the_coupling_eV": 1.39, "r²SCAN_gap_with_the_coupling_eV": 1.43, "valence_top_at": "zone-boundary point k = (0, 0, 1)", "conduction_bottom_at": "near k = (0.4, 0.53, 0.01)", "valence_spin_splitting_meV": 0, "valence_spin_splitting_coefficient_α_eV_Å": 0, "conduction_spin_splitting_meV": 0, "conduction_spin_splitting_coefficient_α_eV_Å": 0}, "structure": {"cell": {"a": 6.401, "b": 6.583, "c": 9.351}, "sites": [["Ca", "4a", 0, 0, 0], ["Ca", "4e", 0, 0.25, 0.6105], ["Pt", "4c", 0.25, 0.25, 0.25], ["O", "8h", 0, 0.0512, 0.2529], ["O", "8i", 0.24, 0.25, 0.0324]], "relaxed_in": "r²SCAN", "starting_structure": "a guess, made by putting other elements into another crystal's structure, and relaxing or resizing it with learned potentials"}, "ground_state": {"method": "r²SCAN", "program": "dft", "energy_above_hull_meV_per_atom": 94, "magnetic_order": "none"}, "notes_on_the_results": {"notes": ["Without the coupling, the valence edge at the zone-boundary point k = (0, 0, 1) has three levels within 587 meV. With it, the second pair of levels there lies 217 meV lower than the first, and the third 710 meV lower. The closest fit to one threefold level has a split-off energy of 378 meV. That doesn't count as a value, since levels so far apart may be unrelated, and fit by chance.", "Without the coupling, the conduction edge isn't a threefold level that lies clear of the other bands, so it gets no split-off energy.", "The remaining notes are on the crystal's structure and ground state.", "The crystal lies 94 meV per atom above another structure of this formula, one from OQMD in space group Pbam."]}, "run_times": {"this_property": ["r²SCAN+SOC single point with band energies (14 atoms, 48 k-points, with a search for the band edges over many further k-points): 10 s on 16 vCPUs (AMD EPYC)."]}}